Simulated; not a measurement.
{"film": "amorphous ZrO₂", "guest": "Nb", "charge": "+5", "method": "Plane-wave PAW DFT in our DFT code, at Γ, in fixed periodic cells with one added atom of the guest. Many starts were proposed by a learned potential, and r²SCAN found every structure here, with a cutoff of 330 eV, coarse grids and a held total spin. Energies are single points at those structures, with a free spin and the program's search for lower electronic states, in r²SCAN, r²SCAN+rVV10 and PBEsol at 570 eV, and in HSE06 and DD-PBE0 at 510 eV. (The cutoffs are smooth, and the program's warnings quote their upper ends, 10% higher.) Another method may prefer another site, spin or path than r²SCAN's. DD-PBE0 is PBE0 with 1/ε∞ of exact exchange, here 0.22. A full shell with a wide gap was tested for a magnetic state only in r²SCAN. There is no spin–orbit coupling, and no thermal or zero-point term. A cell's highest filled and lowest empty Kohn–Sham levels are given where they lie at the guest, shifted for its images, which can put them outside the gap.", "cells": "The film is modelled by 6 periodic cells, with no surface, which were chosen from 12 for a low energy and a wide gap. First the learned potential PET-MAD-S 1.6 quenched them from the melt at a median rate of about 70 K/ps, with springs to keep hot anions from pairing. r²SCAN, in an earlier build of our DFT code, then aged each by keeping whichever of over 100 local disturbances lowered it, and r²SCAN+rVV10 relaxed it to zero stress. This record uses 3 of them.", "check_against_measurements": "This film and charge haven't been checked. In the method's main check, which it missed, singly charged ions' barriers in SiO₂ and As₂Se₃ were about a quarter too low. Six looser comparisons were from 56% too low to 31% too high, and four disputed or doubtful measurements were missed by factors of 2 to 9.", "known_errors": "Cells' barriers scatter by a median 21% of their mean. A missed chain leaves a barrier too high, and a missed site too low. Searched twice as hard from another seed, 11 barriers under 2.8 eV moved by a mean of 7% (37% at worst). Higher ones are usually too high: 11 moved by a mean of 12% (39% at worst), mostly downwards. The RPA, at r²SCAN's structures, differed from 113 full shells' barriers by a mean of 4%, and VASP's r²SCAN from 14 barriers by 1%. In cells four times as large, 9 barriers at charge +1 moved by a mean of 1.4%, and 3 other saddles weren't found again. Real films have rarer and deeper traps, and other defects, than a few small cells do.", "film_alone": {"atoms_in_a_cell": {"O": 72, "Zr": 36}, "density_g_per_cm3": 5.51, "r²SCAN_permittivity_at_Γ_as_a_median_of_three_cells": {"static": 21.48, "optical": 4.61}, "gap_at_Γ_eV": {"r²SCAN": 4.1, "r²SCAN+rVV10": 4.09, "PBEsol": 3.59, "HSE06": 5.17, "DD-PBE0": 5.66}}, "definitions": "A cell's barrier is the highest top on the lowest chain of hops found that takes the guest from its lowest site to a site at least 10 Å away, and counts from the lowest site. The search, in r²SCAN, pulled the guest from the low sites in many directions, ran elastic bands between some of them, converged the saddles that mattered, and relaxed to both sides of each. The other methods were run only at the first site and r²SCAN's one or two highest tops, so they can miss their own highest. It's that atom's own barrier, with no field and no other defect. The charge is the whole cell's, and the barrier has no correction for its images. The film's strain energy is that of its atoms as they stand, with the guest taken away, over the untouched film. Its lasting change compares the last site with the first, each emptied and relaxed. Two of the film's atoms count as bonded up to 0.33 Å over their covalent radii's sum, unless both are Si, Ge, B or P and they share two or more N, O or C neighbours. A bond is listed as broken or made only if their distance also changes by over 0.5 Å, and a metal's contacts with metals, Si or Ge aren't listed.", "this_charge's_mean_energy_over_the_stablest_at_mid-gap_eV": {"r²SCAN": 0.0, "HSE06": 0.0}, "mean_barrier_eV": {"r²SCAN": 5.73, "r²SCAN+rVV10": 5.73, "PBEsol": 5.35, "HSE06": 5.86, "DD-PBE0": 5.81}, "methods_spread_percent_of_r²SCAN's": 9, "methods_agree_on_the_cells'_order": true, "rates": {"about": "log₁₀ of the rate a second of such a move, from each method's mean barrier, with an assumed prefactor of 10¹³ a second, no field, and the film and the charge unchanged. An error of 0.2 eV is 1.5 powers of ten at 400 °C.", "100 °C": {"r²SCAN": -64.4, "r²SCAN+rVV10": -64.4, "PBEsol": -59.3, "HSE06": -66.1, "DD-PBE0": -65.5, "r²SCAN's_slowest_and_fastest_cells": [-79.6, -56.2]}, "400 °C": {"r²SCAN": -29.9, "r²SCAN+rVV10": -29.9, "PBEsol": -27.1, "HSE06": -30.9, "DD-PBE0": -30.5, "r²SCAN's_slowest_and_fastest_cells": [-38.4, -25.4]}}, "by_cell": {"cell 1": {"search": "7 paths that a learned potential proposed, 163 pulls and 11 bands met 157 sites and 21 converged saddles, in 10,380 force calls, of which the last 5,075 gained little or nothing.", "barrier_eV": {"r²SCAN": 6.86, "r²SCAN+rVV10": 6.81, "PBEsol": 6.49, "HSE06": 7.16, "DD-PBE0": 7.08}, "r²SCAN": {"lowest_site": {"film's_bonds_changed": {"broken": {"Zr–O": 12}, "made": {"Zr–O": 7}}, "neighbours_Å": "O 1.93, O 1.94, O 1.96, O 2.00, O 2.01, O 2.16", "guest's_Bader_charge_e": 2.81, "cell's_moment_μB": 0, "lowest_empty_level": {"over_the_film's_valence_edge_eV": 2.85, "share_on_the_guest": 0.53}, "film's_strain_energy_eV": 10.73, "atoms_within_3.6_Å_of_the_guest_xyz": "O 1.59 0.68 -0.87; O -1.55 -0.67 -0.96; O 1.01 -0.44 1.62; O 0.65 -1.72 -0.77; O -1.18 0.88 1.36; O -0.77 1.65 -1.17; O 1.42 2.44 0.84; Zr 2.83 0.76 0.98; Zr 1.82 -1.10 -2.41; O -2.48 -1.42 1.51; O 0.37 0.18 -3.30; Zr -1.69 0.57 -2.81; Zr 0.76 3.09 -1.09; Zr -3.37 -0.17 0.14; Zr -0.22 2.75 2.15; Zr -0.93 -2.89 -1.77; Zr -1.59 -0.44 3.11"}, "highest_top": {"distance_from_the_lowest_site_Å": 3.1, "film's_bonds_changed_since_then": {"broken": {"Zr–O": 22}, "made": {"Zr–O": 27}}, "neighbours_Å": "O 1.81, O 1.87, O 1.90, O 1.90", "guest's_Bader_charge_e": 2.76, "cell's_moment_μB": 0, "lowest_empty_level": {"over_the_film's_valence_edge_eV": 2.74, "share_on_the_guest": 0.56}, "film's_strain_energy_eV": 16.87, "atoms_within_3.6_Å_of_the_guest_xyz": "O -1.32 -0.21 -1.22; O -0.37 1.02 1.52; O -0.46 -1.76 0.53; O 0.78 1.50 -0.88; O 2.21 -1.80 0.74; Zr -0.73 -2.44 -1.47; O 1.37 -2.00 -1.82; Zr 0.69 2.93 0.78; O -0.16 -1.36 2.96; O -3.03 -0.59 1.13; O 2.26 0.13 2.45; O -1.95 2.46 -1.21; Zr 0.74 -3.02 1.67"}, "hops": [{"top_eV": 3.5, "neighbours_at_the_top_Å": "O 1.90, O 1.93, O 1.94, O 1.96, O 1.99", "next_site_eV": 1.43, "neighbours_there_Å": "O 1.90, O 1.90, O 1.90, O 1.95, O 2.08", "guest_moves_Å": 2.5, "film's_largest_move_Å": 2.9, "lesser_sites_passed": 4}, {"top_eV": 3.58, "neighbours_at_the_top_Å": "O 1.89, O 1.92, O 1.93, O 2.10, O 2.16, O 2.17", "next_site_eV": 1.89, "neighbours_there_Å": "O 1.86, O 1.90, O 2.00, O 2.03, O 2.12, O 2.35", "guest_moves_Å": 0.6, "film's_largest_move_Å": 2.4}, {"top_eV": 6.86, "neighbours_at_the_top_Å": "O 1.81, O 1.87, O 1.90, O 1.90", "next_site_eV": 2.42, "neighbours_there_Å": "O 1.93, O 1.98, O 2.00, O 2.00, O 2.09, O 2.23, O 2.25", "guest_moves_Å": 3.4, "film's_largest_move_Å": 3.0, "lesser_sites_passed": 6}, {"top_eV": 4.55, "neighbours_at_the_top_Å": "O 1.90, O 1.93, O 1.97, O 2.00, O 2.06, O 2.31, O 2.73", "next_site_eV": 0.95, "neighbours_there_Å": "O 1.86, O 2.02, O 2.04, O 2.09, O 2.10, O 2.17, O 2.18", "guest_moves_Å": 3.2, "film's_largest_move_Å": 2.8, "lesser_sites_passed": 2}, {"top_eV": 4.82, "neighbours_at_the_top_Å": "O 1.88, O 1.94, O 2.01, O 2.02, O 2.18, O 2.27, O 2.77", "next_site_eV": 1.3, "neighbours_there_Å": "O 1.85, O 1.90, O 1.91, O 1.94, O 2.06, O 2.41", "guest_moves_Å": 6.1, "film's_largest_move_Å": 1.7, "lesser_sites_passed": 8}, {"top_eV": 3.55, "neighbours_at_the_top_Å": "O 1.78, O 1.88, O 1.90, O 2.04, O 2.31, O 2.65", "next_site_eV": 1.72, "neighbours_there_Å": "O 1.80, O 1.91, O 1.99, O 2.03, O 2.10, O 2.27", "guest_moves_Å": 2.4, "film's_largest_move_Å": 2.5, "lesser_sites_passed": 2}], "film's_bonds_changed_at_the_end": {"broken": {"Zr–O": 23}, "made": {"Zr–O": 24}}, "lasting_change_in_the_film_eV": 3.67}}, "cell 2": {"search": "9 paths that a learned potential proposed, 409 pulls and 25 bands met 329 sites and 64 converged saddles, in 27,705 force calls, of which the last 4,828 gained little or nothing. It had gone on from a lower site that was found after it first ended.", "barrier_eV": {"r²SCAN": 5.22, "r²SCAN+rVV10": 5.19, "PBEsol": 5.04, "HSE06": 5.46, "DD-PBE0": 5.39}, "r²SCAN": {"lowest_site": {"film's_bonds_changed": {"broken": {"Zr–O": 10}, "made": {"Zr–O": 9}}, "neighbours_Å": "O 1.85, O 1.89, O 1.97, O 1.97, O 2.19, O 2.38, O 2.88", "guest's_Bader_charge_e": 2.85, "cell's_moment_μB": 0, "lowest_empty_level": {"over_the_film's_valence_edge_eV": 2.81, "share_on_the_guest": 0.49}, "film's_strain_energy_eV": 10.04, "atoms_within_3.6_Å_of_the_guest_xyz": "O -1.75 -0.31 0.50; O -0.53 1.65 -0.75; O 1.48 -0.95 -0.88; O 0.79 0.84 1.60; O -0.87 -0.72 -1.88; O 0.16 -1.72 1.64; O 2.14 1.81 -0.65; Zr -2.82 -0.11 -1.42; Zr 0.68 -0.64 -3.17; Zr 0.66 -0.48 3.21; Zr 2.35 2.27 1.30; O 0.42 3.41 1.00; Zr -1.67 3.15 0.40"}, "highest_top": {"distance_from_the_lowest_site_Å": 9.4, "film's_bonds_changed_since_then": {"broken": {"Zr–O": 44}, "made": {"Zr–O": 41}}, "neighbours_Å": "O 1.78, O 2.02, O 2.03, O 2.03, O 2.18, O 2.26", "guest's_Bader_charge_e": 2.83, "cell's_moment_μB": 0, "lowest_empty_level": {"over_the_film's_valence_edge_eV": 2.66, "share_on_the_guest": 0.6}, "film's_strain_energy_eV": 15.67, "atoms_within_3.6_Å_of_the_guest_xyz": "O 1.78 -0.11 0.08; O -0.72 -1.79 0.62; O -1.83 0.62 0.62; O 0.04 1.74 -1.04; O 0.01 0.57 2.11; O -0.17 -0.51 -2.20; Zr 1.37 1.04 -2.46; Zr -2.50 -1.14 1.87; Zr -1.52 1.86 2.53; O 2.32 -2.51 -0.97"}, "hops": [{"top_eV": 4.64, "neighbours_at_the_top_Å": "O 1.89, O 1.90, O 1.93, O 1.95, O 2.07, O 2.63", "next_site_eV": 1.61, "neighbours_there_Å": "O 1.94, O 2.00, O 2.04, O 2.04, O 2.08, O 2.19, O 2.20", "guest_moves_Å": 4.6, "film's_largest_move_Å": 1.1, "lesser_sites_passed": 4}, {"top_eV": 4.1, "neighbours_at_the_top_Å": "O 1.84, O 1.88, O 2.01, O 2.01, O 2.04, O 2.17", "next_site_eV": 2.27, "neighbours_there_Å": "O 1.85, O 1.88, O 2.01, O 2.03, O 2.05, O 2.19", "guest_moves_Å": 2.5, "film's_largest_move_Å": 1.9, "lesser_sites_passed": 3}, {"top_eV": 3.46, "neighbours_at_the_top_Å": "O 1.89, O 1.91, O 1.91, O 1.92, O 2.12, O 2.22", "next_site_eV": 2.0, "neighbours_there_Å": "O 1.93, O 1.96, O 1.96, O 2.06, O 2.07, O 2.12, O 2.32", "guest_moves_Å": 1.6, "film's_largest_move_Å": 2.2, "lesser_sites_passed": 2}, {"top_eV": 4.98, "neighbours_at_the_top_Å": "O 1.85, O 1.92, O 2.00, O 2.01, O 2.16, O 2.61, O 2.88", "next_site_eV": 2.28, "neighbours_there_Å": "O 1.82, O 1.91, O 1.99, O 2.04, O 2.13, O 2.43", "guest_moves_Å": 2.6, "film's_largest_move_Å": 2.7, "lesser_sites_passed": 3}, {"top_eV": 4.48, "neighbours_at_the_top_Å": "O 1.85, O 1.90, O 1.91, O 2.03, O 2.04", "next_site_eV": 2.84, "neighbours_there_Å": "O 1.78, O 1.94, O 2.02, O 2.09, O 2.10, O 2.19", "guest_moves_Å": 1.1, "film's_largest_move_Å": 2.6, "lesser_sites_passed": 3}, {"top_eV": 5.22, "neighbours_at_the_top_Å": "O 1.78, O 2.02, O 2.03, O 2.03, O 2.18, O 2.26", "next_site_eV": 4.44, "neighbours_there_Å": "O 1.75, O 1.99, O 2.00, O 2.02, O 2.16, O 2.36", "guest_moves_Å": 2.3, "film's_largest_move_Å": 1.0, "lesser_sites_passed": 1}], "film's_bonds_changed_at_the_end": {"broken": {"Zr–O": 42}, "made": {"Zr–O": 42}}, "lasting_change_in_the_film_eV": 1.95}}, "cell 3": {"search": "327 pulls and 13 bands met 266 sites and 18 converged saddles, in 19,262 force calls, of which the last 5,353 gained little or nothing. It had gone on from a lower site that was found after it first ended.", "barrier_eV": {"r²SCAN": 5.12, "r²SCAN+rVV10": 5.17, "PBEsol": 4.53, "HSE06": 4.96, "DD-PBE0": 4.97}, "r²SCAN": {"lowest_site": {"film's_bonds_changed": {"broken": {"Zr–O": 19}, "made": {"Zr–O": 20}}, "neighbours_Å": "O 1.92, O 1.96, O 1.97, O 2.02, O 2.05, O 2.09", "guest's_Bader_charge_e": 2.88, "cell's_moment_μB": 0, "lowest_empty_level": {"over_the_film's_valence_edge_eV": 2.71, "share_on_the_guest": 0.47}, "film's_strain_energy_eV": 10.16, "atoms_within_3.6_Å_of_the_guest_xyz": "O -0.71 -0.24 -1.77; O 0.99 0.13 1.69; O 1.51 -1.01 -0.76; O 0.19 1.93 -0.56; O -1.58 0.54 1.18; O -0.66 -1.83 0.74; Zr -1.63 1.80 -1.90; Zr 0.55 -1.99 -2.41; Zr -0.34 1.34 2.91; Zr -2.44 -1.33 1.90; Zr 0.82 -2.11 2.77"}, "highest_top": {"distance_from_the_lowest_site_Å": 3.4, "film's_bonds_changed_since_then": {"broken": {"Zr–O": 2}, "made": {"Zr–O": 2}}, "neighbours_Å": "O 1.82, O 1.84, O 1.86, O 1.90, O 2.31", "guest's_Bader_charge_e": 2.65, "cell's_moment_μB": 0, "lowest_empty_level": {"over_the_film's_valence_edge_eV": 1.89, "share_on_the_guest": 0.44}, "film's_strain_energy_eV": 11.93, "atoms_within_3.6_Å_of_the_guest_xyz": "O 0.36 -0.20 -1.78; O 1.39 -0.24 1.19; O -1.36 1.27 0.09; O -0.76 -1.70 0.34; O 1.09 1.99 -0.41; Zr 0.45 2.37 1.60; Zr -1.18 -2.03 -1.85; Zr -1.45 1.66 -2.11; Zr 0.89 -2.37 1.79; Zr 2.07 1.24 -2.22; O -2.18 -0.31 -2.43; O -2.22 -0.12 2.47; O 0.92 1.19 3.26"}, "hops": [{"top_eV": 2.63, "top_is": "the highest point of a pull or a band, as no saddle converged", "neighbours_at_the_top_Å": "O 1.85, O 1.92, O 1.93, O 2.26, O 2.38, O 2.39, O 2.80", "next_site_eV": 0.71, "neighbours_there_Å": "O 1.95, O 1.95, O 1.98, O 1.99, O 2.08, O 2.11", "guest_moves_Å": 0.5, "film's_largest_move_Å": 1.5}, {"top_eV": 2.71, "top_is": "the highest point of a pull or a band, as no saddle converged", "neighbours_at_the_top_Å": "O 1.83, O 1.93, O 1.99, O 2.02, O 2.19, O 2.43", "next_site_eV": 0.41, "neighbours_there_Å": "O 1.86, O 1.92, O 1.96, O 1.98, O 2.17, O 2.27", "guest_moves_Å": 1.7, "film's_largest_move_Å": 2.1}, {"top_eV": 5.12, "top_is": "the highest point of a pull or a band, as no saddle converged", "neighbours_at_the_top_Å": "O 1.82, O 1.84, O 1.86, O 1.90, O 2.31", "next_site_eV": 3.52, "neighbours_there_Å": "O 1.89, O 1.92, O 1.95, O 1.96, O 2.14, O 2.20", "guest_moves_Å": 3.0, "film's_largest_move_Å": 2.0, "lesser_sites_passed": 2}, {"top_eV": 3.94, "neighbours_at_the_top_Å": "O 1.86, O 1.86, O 1.94, O 1.97, O 2.12, O 2.88", "next_site_eV": 2.28, "neighbours_there_Å": "O 1.90, O 1.92, O 1.94, O 1.94, O 2.10, O 2.23", "guest_moves_Å": 1.7, "film's_largest_move_Å": 1.2, "lesser_sites_passed": 1}, {"top_eV": 3.0, "neighbours_at_the_top_Å": "O 1.86, O 1.87, O 1.89, O 1.90, O 2.72, O 2.73", "next_site_eV": 1.57, "neighbours_there_Å": "O 1.95, O 1.98, O 1.99, O 1.99, O 2.02, O 2.13", "guest_moves_Å": 1.8, "film's_largest_move_Å": 1.2}, {"top_eV": 3.24, "neighbours_at_the_top_Å": "O 1.87, O 1.93, O 2.00, O 2.01, O 2.07, O 2.28", "next_site_eV": 0.26, "neighbours_there_Å": "O 1.93, O 1.94, O 1.98, O 1.99, O 2.06, O 2.24", "guest_moves_Å": 3.0, "film's_largest_move_Å": 1.2, "lesser_sites_passed": 3}], "film's_bonds_changed_at_the_end": {"broken": {"Zr–O": 1}}, "lasting_change_in_the_film_eV": 0.0}}}, "doubts": ["Some of these results are doubtful; see the notes after them."], "notes_on_the_results": {"doubts": ["In cell 1 the guest leaves the film damaged, so a lower way probably exists, which may be a collective one.", "In cell 2 the guest leaves the film damaged, so a lower way probably exists, which may be a collective one.", "The highest top in cell 3 is the highest point of a pull or a band, as no saddle converged, so it's rough, and more often too high than too low."]}, "run_times": ["further relaxations at one charge, in r²SCAN at the searches' cutoff, in our DFT code, 3 runs (109 atoms): 74 to 89 s each on one H100.", "a stretch of the search for hops, in r²SCAN at the searches' cutoff, in our DFT code, 11 runs (109 atoms): 318 to 948 s each on one H100.", "searches for saddles and their ends with a learned potential, and not DFT, 10 runs (109 atoms): 574 to 933 s each on one shared H100.", "saddles from proposed paths, in r²SCAN at the searches' cutoff, in our DFT code, 3 runs (109 atoms): 107 to 183 s each on one H100.", "bands that could complete a lower chain, in r²SCAN at the searches' cutoff, in our DFT code, 3 runs (109 atoms): 41 to 58 s each on one H100.", "single points in r²SCAN, with the search for lower states, in our DFT code, 14 runs (108 to 109 atoms): 174 to 628 s each on 8 vCPUs (AMD EPYC 9755).", "single points in r²SCAN, then r²SCAN+rVV10, then PBEsol, with the search for lower states, in our DFT code, 6 runs (109 atoms): 133 to 340 s each on 8 vCPUs (AMD EPYC 9755).", "single points in HSE06, then DD-PBE0, with the search for lower states, in our DFT code, 6 runs (109 atoms): 15 to 30 s each on one H100.", "relaxations of the film with the guest taken out, in r²SCAN at the searches' cutoff, in our DFT code, 5 runs (108 atoms): 200 to 1,832 s each on 4 vCPUs (AMD EPYC 9755)."]}